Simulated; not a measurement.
{"formula": "Pr2CoPtO6", "space_group": "P2_1/c", "property": "magnetic ordering temperature, exchange couplings and magnons", "method": {"name": "r²SCAN+U (U = 2.3 eV on Co) fit to collinear orders' energies, with a classical Monte Carlo", "program": "Our DFT code and UppASD 6.0.2", "known_error": "On oxides and fluorides with a U it was mostly too low, and came within a quarter of the measured ordering temperature for 7 of 9 in our first test but only 1 of 11 in a second, where it gave 0.1 to 2 times the measured one, and it was far too high for a ferromagnetic iodide."}, "notes": ["The couplings are from the energies of collinear orders, with the relaxed crystal held. 17 runs were made, in cells of up to 40 atoms. The k-meshes have 18 to 36 points.", "The magnons are from linear spin-wave theory without anisotropy.", "The Curie–Weiss temperature is much rougher than an ordering temperature, and can have the wrong sign where couplings compete.", "A coupling's neighbours are the number of such pairs that an atom of its first site has, on average.", "With the same couplings, quantum spins S would have mean-field and Curie–Weiss temperatures (S + 1)/S times as large as these classical ones.", "With a U the couplings and magnons may still be too strong. Classical spins order too low, which can hide that in the temperature.", "The values leave out spin–orbit coupling.", "The remaining notes are on the crystal's structure and ground state.", "Pr is calculated as trivalent, with its 4f electrons held in the core, so their moment and levels are left out. Its PAW file is pslibrary's, regenerated with an added f projector that was set by agreement with VASP.", "Pr's filled 4f level can really lie above the anions' bands, and narrow the gap greatly.", "VASP's runs for spin–orbit coupling didn't start from the ground state's filling of the orbitals, and with a U they may have ended in others.", "In our tests on oxides, the gap in r²SCAN with a U missed measured ones by 0.5 eV on average, and was about as often too wide as too narrow.", "The ground state's values with spin–orbit coupling are our DFT code's without it, plus the changes that VASP finds in r²SCAN+U, since our DFT code can't add it with our PAW files that hold 4f electrons in the core.", "r²SCAN+U can choose the wrong magnetic order, or give one to a crystal that really has none."], "structure": {"cell": {"a": 5.492, "b": 5.784, "c": 9.585, "beta": 124.94}, "sites": [["Pr", "4e", 0.2671, 0.0617, 0.7501], ["Co", "2a", 0, 0, 0], ["Pt", "2d", 0.5, 0, 0.5], ["O", "4e", 0.1574, 0.0275, 0.2515], ["O", "4e", 0.2492, 0.6983, 0.0478], ["O", "4e", 0.3561, 0.2073, 0.0502]], "relaxed_in": "r²SCAN+U (U = 2.3 eV on Co)", "starting_structure": "a calculated one from the Open Quantum Materials Database"}, "values": {"neel_temperature_without_4f_moments_K": 7.5, "mean_field_temperature_without_4f_moments_K": 11, "curie_weiss_temperature_without_4f_moments_K": -2.5, "model_keeps_the_order": true, "magnon_bandwidth_meV": 2.7, "fastest_magnon_speed_km_per_s": 1.2, "slowest_magnon_speed_km_per_s": 0.4, "mean_spins_with_what_they_induce_μB": {"Co": 3.0}, "chief_couplings": [{"pair": "Co–Co", "distance_Å": 5.49, "neighbours": 2, "spins": "opposed", "J_meV": -0.09}, {"pair": "Co–Co", "distance_Å": 5.6, "neighbours": 4, "spins": "parallel", "J_meV": 0.29}, {"pair": "Co–Co", "distance_Å": 5.6, "neighbours": 4, "spins": "opposed", "J_meV": 0.12}, {"pair": "Co–Co", "distance_Å": 7.86, "neighbours": 2, "spins": "opposed", "J_meV": -0.02}, {"pair": "Co–Co", "distance_Å": 7.98, "neighbours": 2, "spins": "opposed", "J_meV": -1.02}]}, "ground_state": {"method": "r²SCAN+U", "program": "our DFT code", "energy_above_hull_meV_per_atom": 0, "magnetic_order_without_4f_moments": "antiferromagnetic"}, "notes_on_the_results": {"notes": ["They are fitted to E = −Σ J e·e over pairs of unit vectors, so a positive J favours parallel spins. There are 6 couplings, out to 8.0 Å, which take in those of longer bonds. Of the couplings, 1 is too small to tell from none, and taken as none. The fit has no separate term for one bond within that reach, at 7.98 Å, so its coupling is either missing or taken in by others. The fit misses the energies by 0.01 meV per spin, where those energies span 3.4 meV per spin. The 4f spins of Pr are left out, since those electrons are held in the core. So these results are for the other spins alone. In the real crystal the 4f spins couple to those, which can change the order, its temperature and its magnons, most where the other spins' own couplings are weak.", "All of one atom's couplings add up to: Co +2.96 meV. In such a sum each counts as positive where it favours this order. In the model, parallel spins lie 1.8 meV per spin above this order, with the structure held.", "In the model this order is stable against every small turn, so no spiral, canting or other order lies lower."]}, "run_times": {"this_property": ["Our DFT code, r²SCAN+U single point, 16 runs (spin-polarised): from 14 s (20 atoms, 36 k-points) to 65 s (40 atoms, 24 k-points) on 16 vCPUs, summing to 8.4 min.", "Our DFT code, r²SCAN+U single point (20 atoms, 36 k-points, spin-polarised): 27 s on 4 vCPUs (AMD EPYC).", "UppASD, classical Heisenberg Monte Carlo temperature scan with the model's ground state and spin waves (4 spins and 28 couplings per cell, supercells of some thousands of spins): 22 s on 16 vCPUs (AMD EPYC).", "Together these used 2.4 vCPU-hours."]}}